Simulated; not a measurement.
{"formula": "BaWO4", "space_group": "I4_1/a", "property": "a U for most anions' p and metals' d shells, and the gap", "method": {"name": "ACBN0, starting from the crystal as relaxed in r²SCAN", "program": "Octopus 16.4; Quantum ESPRESSO 7.5", "run_in": "PBEsol+U by ACBN0", "as_run": ["Octopus calculated a U, less its J, for each shell below, from its own orbitals and occupations by ACBN0, self-consistently in PBEsol, without spin or spin–orbit coupling and with no atom moved."], "by_quantity": ["band gap: PBEsol with ACBN0's U's"], "in_general": "ACBN0 gives most anions' p shells and most metals' filled or filling d shells a U, from their Hartree–Fock energy, self-consistently in PBEsol without spin–orbit coupling. Its orbitals aren't orthogonalised, which can change gaps by 1 eV. A magnet starts from its ground state's order, and its orbitals' states aren't searched. On 67 crystals, four magnetic, our tests missed measured gaps by 0.5 eV on average, and by up to 2.4. Octopus calculates the U's and the bands, and Quantum ESPRESSO checks the gap with the same U's. Our own scripts read the gaps from them."}, "notes": ["Octopus calculated a U, less its J, for each shell below, from its own orbitals and occupations by ACBN0, self-consistently in PBEsol, without spin or spin–orbit coupling and with no atom moved.", "Hubbard U: W 5d 0.88 and O 2p 7.11 eV. No other shell gets one. A state counts towards a U by its share on that shell, so the U is smaller, often by half, where the shell's band mixes with another.", "The band edges were sought on the k-mesh, and at the ground state's own edges and nearest valleys."], "structure": {"origin_choice": 2, "cell": {"a": 5.644, "c": 12.687}, "sites": [["Ba", "4a", 0, 0.25, 0.125], ["W", "4b", 0, 0.25, 0.625], ["O", "16f", 0.125, 0.0196, 0.7036]], "relaxed_in": "r²SCAN", "starting_structure": "a calculated one from the Materials Project"}, "values": {"band_gap_by_ACBN0_in_eV": 5.85, "mean_U_of_the_most_electronegative_anion's_p_shell_by_ACBN0_in_eV": 7.1}, "notes_on_the_results": {"notes": ["Band gap: those U's give 5.85 eV (Quantum ESPRESSO, which checks it, gives 5.88 eV). It is direct. In plain PBEsol, on the same structure, the gap is 4.76 eV."]}, "run_times": {"this_calculation": ["Octopus, PBEsol ACBN0 self-consistent DFT+U ground state with a second run without U (12 atoms, 32 k-points, 44×34×44 real-space grid): 13 min on 16 vCPUs (AMD EPYC)."]}}